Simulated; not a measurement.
{"material": "amorphous Ge₂₂In₉Te₆₉", "family": "selector and phase-change alloys", "design": {"base": "Te", "second": "Ge", "second_percent": 22, "third": "In", "third_percent": 9, "fourth": null, "fourth_percent": 0}, "nominal_atomic_percent": {"Ge": 22.0, "In": 9.0, "Te": 69.0}, "method": "One cell of this glass, which learned potentials quenched from the melt and DFT then relaxed. One cell's values scatter about the glass's. The melts were cooled under a load, which was chosen to bring six trial glasses near their measured densities. So fast a quench leaves more disorder than a real glass has, and the composition may really crystallise or unmix. VASP then calculated the cells in r²SCAN+rVV10 at one k-point, without spin. A cell counts as relaxed if no force is over 0.15 eV/Å. A learned potential proposes how the ions follow a strain or a field, and directions in which it slides are pinned. That can leave one cell's modulus a fifth too high. The moduli are Voigt's averages, an upper bound. Neighbours are counted within 0.4 Å of the sum of their covalent radii but not across four-membered rings, and their means are over the atoms. The mean bond length averages each kind of bond's median. The formation energy is from the elements' crystals and molecules, whose runs had their own cutoff and k-meshes, with no correction. The electrons' responses are plain r²SCAN's. The spectrum is of independent electrons on a finer mesh, with the empty bands raised by HSE06's shift. Tauc's line is fitted where α is 100,000 to 400,000 per cm. The index is at 1550 nm, from that spectrum alone. The index leaves out the defects' absorption, below the Tauc gap or under 0.25 eV in r²SCAN. A nearly gapless cell's index can be a fifth from the others'.", "check_against_measurements": {"summary": "Against measurements on chalcogenide films and glasses, this method's mean error, and its root-mean-square error in a change, were: density 3% low and 4% (32 cases, and 1 with no value); Young's modulus 14% low and 20% (32 cases); index 7% high and 11% (18 cases); dielectric constant κ 4% high and 24% (8 cases, and 2 with no value); Tauc gap 22% low and 29% (27 cases). Over amorphous materials of all sorts, they were 1% high and 2% for 50 bond lengths, and 1% high and 13% for 53 coordination numbers. Between like materials the Tauc gap did no better than predicting no change. There were too few cases to judge dielectric constant κ. No formation energy or thermal conductivity was compared.", "properties": {"density": {"bar": "met", "least_change_taken_as_resolved": "10%"}, "Young's modulus": {"bar": "missed, with an error in a change of 20%, against a bar of 13% and 44% for predicting no change", "least_change_taken_as_resolved": "22%"}, "refractive index": {"bar": "missed, with an error in a change of 11%, against a bar of 3.5% and 22% for predicting no change", "least_change_taken_as_resolved": "13%"}, "mean bond length": {"bar": "missed, with an error in a change of 2.7% among films, against a bar of 2% and 22% for predicting no change", "least_change_taken_as_resolved": "4%"}, "mean coordination number": {"bar": "missed, with an error in a change of 13% (15% among films), against a bar of 10% and 69% for predicting no change", "least_change_taken_as_resolved": "17%"}}, "failed": {"Tauc gap, between like materials": "an error in a change of 29%, against a bar of 9% and 24% for predicting no change"}}, "atoms_in_the_cell": {"Ge": 22, "In": 10, "Te": 70}, "density_g_per_cm3": 5.52, "youngs_modulus_gpa": 21.395, "mean_coordination": 2.784, "mean_bond_length_angstrom": 2.739, "formation_energy_ev_per_atom": -0.024, "bulk_modulus_gpa": 16.545, "shear_modulus_gpa": 8.328, "failures": [], "structure_from_the_learned_potential": {"cubic_cell_side_angstrom": 15.078, "positions_angstrom": {"Ge": [[3.906, 5.66, 6.514], [3.896, 3.084, 12.266], [10.677, 5.581, 11.688], [9.024, 1.85, 11.28], [12.286, 12.67, 12.681], [0.823, 13.712, 10.62], [4.497, 4.393, 2.429], [14.415, 11.773, 11.571], [3.067, 0.183, 0.259], [6.842, 7.364, 6.914], [5.037, 8.55, 9.455], [3.3, 12.058, 8.923], [11.3, 14.484, 6.534], [7.993, 14.542, 4.535], [1.609, 12.068, 1.557], [10.758, 0.012, 10.643], [6.615, 2.372, 14.297], [8.619, 7.304, 14.429], [12.011, 5.499, 3.487], [12.382, 8.205, 5.833], [12.429, 7.319, 11.769], [0.404, 4.886, 11.838]], "In": [[0.022, 4.761, 5.824], [3.381, 10.423, 12.715], [14.714, 0.46, 0.993], [0.179, 8.756, 3.453], [8.705, 13.617, 14.434], [2.12, 0.66, 3.581], [5.17, 12.036, 5.712], [0.283, 8.554, 14.472], [8.343, 6.785, 3.06], [9.304, 11.06, 5.652]], "Te": [[13.13, 10.855, 9.468], [5.737, 12.653, 8.399], [5.623, 6.967, 2.382], [2.226, 2.207, 5.862], [8.891, 8.852, 12.322], [11.255, 12.521, 0.015], [6.207, 6.417, 14.739], [3.548, 2.247, 9.701], [12.055, 8.11, 3.23], [12.341, 1.92, 0.803], [2.81, 10.0, 3.149], [10.131, 5.183, 14.182], [8.865, 6.002, 9.884], [4.756, 7.908, 5.421], [4.064, 11.868, 14.958], [6.679, 2.881, 1.773], [11.234, 14.812, 2.296], [1.634, 5.905, 7.797], [2.832, 5.379, 14.309], [10.253, 12.371, 10.763], [2.714, 6.08, 11.584], [3.329, 13.025, 11.345], [2.823, 7.966, 0.295], [8.643, 6.037, 5.716], [0.959, 14.034, 14.071], [13.955, 6.146, 13.633], [7.58, 12.606, 1.686], [6.488, 2.399, 8.451], [0.961, 5.964, 3.403], [2.41, 11.644, 5.341], [9.87, 4.45, 2.502], [11.168, 1.428, 4.741], [5.361, 8.515, 12.02], [5.429, 5.911, 8.729], [12.733, 0.159, 12.369], [11.275, 11.814, 3.765], [4.826, 0.616, 13.388], [6.434, 10.383, 0.512], [12.429, 0.389, 8.636], [5.452, 14.814, 5.248], [9.034, 1.328, 14.065], [6.508, 3.976, 12.237], [8.87, 13.579, 7.017], [15.036, 13.966, 3.274], [1.817, 2.393, 1.228], [0.84, 9.535, 11.913], [11.529, 9.292, 13.175], [7.26, 9.444, 8.411], [4.288, 14.357, 2.515], [9.033, 3.547, 8.547], [14.34, 10.408, 1.206], [7.704, 12.75, 11.948], [0.87, 1.432, 10.276], [10.535, 9.208, 7.357], [14.521, 2.054, 6.28], [12.005, 3.451, 11.073], [12.839, 12.52, 5.928], [13.957, 4.199, 2.281], [5.024, 3.695, 5.052], [9.201, 8.865, 1.333], [8.51, 1.973, 5.255], [6.927, 10.34, 4.396], [12.338, 5.542, 6.213], [7.052, 0.285, 10.382], [13.585, 7.987, 9.519], [0.664, 2.474, 12.858], [14.06, 4.714, 9.616], [2.772, 9.501, 8.617], [1.279, 13.402, 7.966], [14.647, 9.431, 6.119]]}}, "structure_relaxed_by_dft": {"cubic_cell_side_angstrom": 15.202, "positions_angstrom": {"Ge": [[3.954, 5.887, 6.605], [4.095, 3.071, 12.312], [10.823, 5.47, 11.901], [8.997, 1.932, 11.55], [12.349, 12.658, 12.819], [0.438, 14.178, 11.461], [4.536, 4.352, 2.677], [14.484, 11.842, 11.636], [3.103, 0.035, 0.154], [6.913, 7.561, 7.024], [5.093, 8.788, 9.523], [3.198, 12.219, 9.039], [11.447, 14.488, 6.58], [8.069, 14.654, 4.518], [1.72, 12.086, 1.664], [10.779, 15.127, 10.725], [6.645, 2.239, 14.541], [8.675, 7.179, 14.658], [12.043, 5.521, 3.474], [12.494, 8.269, 5.812], [12.51, 7.273, 11.928], [0.439, 5.018, 11.787]], "In": [[0.001, 4.842, 5.834], [3.337, 10.637, 12.749], [14.817, 0.66, 0.834], [0.249, 8.847, 3.49], [8.726, 13.557, 14.578], [2.125, 0.805, 3.448], [5.036, 12.271, 5.827], [0.294, 8.62, 14.75], [8.341, 6.876, 3.169], [9.307, 11.154, 5.653]], "Te": [[13.275, 10.831, 9.558], [5.665, 12.689, 8.54], [5.617, 6.935, 2.437], [2.255, 2.355, 5.761], [8.927, 8.72, 12.527], [11.264, 12.455, 15.183], [6.235, 6.286, 14.913], [3.887, 2.586, 9.654], [12.203, 8.121, 3.197], [12.355, 2.051, 0.791], [2.847, 9.994, 3.065], [10.346, 5.148, 14.463], [9.062, 5.97, 10.062], [4.84, 8.147, 5.504], [4.076, 11.953, 15.075], [6.711, 2.853, 1.896], [11.348, 15.006, 2.296], [1.646, 5.942, 7.82], [2.811, 5.528, 14.24], [10.384, 12.332, 10.85], [2.697, 6.347, 11.595], [3.119, 13.179, 11.436], [2.8, 7.925, 0.524], [8.731, 6.237, 5.83], [0.815, 13.983, 14.199], [14.161, 6.161, 13.727], [7.573, 12.609, 1.743], [6.823, 2.391, 8.594], [0.899, 5.995, 3.393], [2.241, 11.993, 5.41], [9.827, 4.504, 2.561], [11.317, 1.353, 4.738], [5.321, 8.702, 12.108], [5.474, 6.129, 8.821], [12.814, 0.026, 12.502], [11.249, 11.94, 3.707], [4.89, 0.537, 13.387], [6.437, 10.4, 0.53], [12.559, 0.183, 8.734], [5.495, 15.029, 5.238], [9.043, 1.183, 14.274], [6.785, 3.885, 12.461], [8.955, 13.676, 7.003], [15.106, 14.323, 3.151], [1.938, 2.391, 0.962], [0.717, 9.657, 12.164], [11.549, 9.241, 13.311], [7.475, 9.552, 8.587], [4.337, 14.536, 2.536], [9.361, 3.583, 8.639], [14.454, 10.535, 1.304], [7.851, 12.662, 12.068], [1.207, 1.721, 9.959], [10.663, 9.36, 7.34], [14.652, 2.13, 6.2], [12.188, 3.383, 11.178], [12.93, 12.519, 5.825], [14.027, 4.222, 2.297], [5.151, 3.881, 5.337], [9.154, 8.903, 1.345], [8.7, 1.922, 5.345], [6.827, 10.54, 4.477], [12.408, 5.597, 6.18], [7.3, 0.213, 10.397], [13.603, 7.927, 9.635], [0.855, 2.523, 12.58], [14.089, 4.755, 9.648], [2.738, 9.633, 8.762], [1.56, 13.637, 7.677], [14.781, 9.449, 6.161]]}}, "run_times": ["melt and quench on a learned NEP in LAMMPS, and an anneal on PET-MAD-S 1.6, 6 runs (98 to 102 atoms): 950 to 1,117 s each on 4 vCPUs (AMD EPYC).", "r²SCAN+rVV10 relaxation in VASP, 6 runs (98 to 102 atoms): 732 to 1,749 s each on 16 vCPUs (AMD EPYC, Intel Xeon).", "r²SCAN response to a field in VASP, 4 runs (98 to 102 atoms): 2,904 to 11,103 s each on 16 vCPUs (AMD EPYC).", "r²SCAN+rVV10 force constants in VASP, 3 runs (98 to 102 atoms): 479 to 725 s each on 16 vCPUs (AMD EPYC, Intel Xeon).", "r²SCAN+rVV10 elastic constants in VASP, 6 runs (98 to 102 atoms): 1,163 to 2,009 s each on 16 vCPUs (AMD EPYC, Intel Xeon).", "HSE06 levels in VASP, 4 runs (98 to 102 atoms): 247 to 376 s each on 16 vCPUs (AMD EPYC).", "r²SCAN optical spectrum in VASP, 4 runs (98 to 102 atoms): 453 to 847 s each on 16 vCPUs (AMD EPYC)."]}